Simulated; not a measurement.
{"series": "Bi in place of As at the dislocations of GaAs", "what_changes": "the dislocation", "about": "These values are gathered from the members' own records, and the series may have further members that aren't given here. A pair of members is compared in the methods that have both. The methods disagree on it if two put it in opposite orders, each by more than any stated margin, and it's otherwise too close to tell if one is within that margin. Signs are counted likewise. A percentage is null where the mean size is within the margin. Agreement between methods doesn't show that they're right.", "quantities": [{"quantity": "the binding energy at the best place found, with the Fermi level at mid-gap unless a note says otherwise, in eV (positive for attraction)", "methods_and_checks": ["Plane-wave PAW DFT, on periodic arrays of dislocations 1 to 4 nm apart. r²SCAN relaxed the structures, and the other methods are single points. This kind of calculation missed its small check against measurements. In Si, r²SCAN binds neutral O 44% and neutral B 90% more strongly than measured, and neutral Au 53% more weakly, though measurements average over sites. A weaker check of sites, mostly against images of nitride alloys, passed with 9 of 10: in eight cases in GaN, AlN and diamond (four from one experiment) r²SCAN puts the solute on the observed side of the core, as its size alone would, and in GaN it picks the dislocation that gathers more Al, but not the one that gathers more Mg. Binding energies in other hosts, and the charge levels, are unchecked."], "members": [{"member": "30° Shockley partial (As core)", "r²SCAN": 0.39, "HSE06": 0.36, "dielectric-dependent r²SCAN hybrid": 0.38}, {"member": "30° Shockley partial (Ga core)", "r²SCAN": 0.36, "HSE06": 0.35, "dielectric-dependent r²SCAN hybrid": 0.36}, {"member": "90° Shockley partial (As core; double period)", "r²SCAN": 0.54, "HSE06": 0.52, "dielectric-dependent r²SCAN hybrid": 0.53}, {"member": "90° Shockley partial (Ga core; double period)", "r²SCAN": 0.59, "HSE06": 0.58, "dielectric-dependent r²SCAN hybrid": 0.6}, {"member": "Frank partial of vacancy type (As core)", "note": "Its Fermi level is 58% of the way up the gap. Its record lists doubts.", "r²SCAN": 0.83, "HSE06": 0.8, "dielectric-dependent r²SCAN hybrid": 0.82}, {"member": "Frank partial of vacancy type (Ga core)", "r²SCAN": 0.74, "HSE06": 0.73, "dielectric-dependent r²SCAN hybrid": 0.76}, {"member": "Lomer edge dislocation (As core)", "note": "Its Fermi level is 47% of the way up the gap. In r²SCAN the clean cell would itself take up charge at that Fermi level, so the neutral line isn't the true reference there. Its record lists other doubts.", "r²SCAN": 0.6, "HSE06": 0.58, "dielectric-dependent r²SCAN hybrid": 0.6}, {"member": "Lomer edge dislocation (Ga core)", "note": "Its Fermi level is 47% of the way up the gap. In r²SCAN the clean cell would itself take up charge at that Fermi level, so the neutral line isn't the true reference there. Its record lists other doubts.", "r²SCAN": 1.09, "HSE06": 1.07, "dielectric-dependent r²SCAN hybrid": 1.11}, {"member": "perfect screw dislocation (glide set)", "r²SCAN": 0.52, "HSE06": 0.51, "dielectric-dependent r²SCAN hybrid": 0.53}, {"member": "perfect 60° dislocation (As core)", "r²SCAN": 0.56, "HSE06": 0.54, "dielectric-dependent r²SCAN hybrid": 0.56}, {"member": "perfect 60° dislocation (Ga core)", "r²SCAN": 0.81, "HSE06": 0.8, "dielectric-dependent r²SCAN hybrid": 0.82}], "agreement": {"margin": 0.03, "all methods": {"on_each_member's_sign": {"agree": 11, "disagree": 0}, "on_each_pair's_order": {"agree": 48, "disagree": 0, "too_close_to_tell": 7}}, "HSE06 against r²SCAN": {"on_each_member's_sign": {"agree": 11, "disagree": 0}, "on_each_pair's_order": {"agree": 48, "disagree": 0, "too_close_to_tell": 7}, "mean_difference": -0.0173, "mean_absolute_difference_as_percent_of_the_mean_size": 2.7, "mean_absolute_difference_in_changes_between_members_as_percent_of_their_mean_size": 3.6}, "dielectric-dependent r²SCAN hybrid against r²SCAN": {"on_each_member's_sign": {"agree": 11, "disagree": 0}, "on_each_pair's_order": {"agree": 48, "disagree": 0, "too_close_to_tell": 7}, "mean_difference": 0.00364, "mean_absolute_difference_as_percent_of_the_mean_size": 1.4, "mean_absolute_difference_in_changes_between_members_as_percent_of_their_mean_size": 5.4}}}]}